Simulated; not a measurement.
{"formula": "La4Pd3Si", "space_group": "Pmm2", "property": "surface energy and work function", "of": {"face": "(1 0 0)", "terminations": ["half a plane of La2Pd2, with La2PdSi at 2.07 Å beneath it as cut", "half a plane of La2Pd2, with La2PdSi at 2.08 Å beneath it as cut"]}, "method": {"name": "r²SCAN on a slab", "program": "dft", "known_error": "In our r²SCAN tests, work functions were 0.2 eV too low on average and up to 0.7 (37 faces of 16 crystals), and five elements' mean surface energies within 21% of measurement; compounds' are untested."}, "notes": ["The surface stress is rough: in our test on one face of a metal, it went from 0.8 to 1.9 N/m with the mesh and the thickness.", "The cut leaves half of one plane on each side, and a face that ends in a whole plane can have very different values.", "The cut breaks 18.0 La–Pd (3.08 to 3.26 Å), 12.0 La–La (3.80 to 4.00 Å), 6.0 La–Si (3.12 to 3.16 Å) and 4.0 Pd–Pd (2.95 Å) bonds per nm², for the two new faces together.", "The slab's two sides differ, so its energy and stress are their means, and any pair of numbers is in the order of the terminations.", "The slab is bare and stoichiometric. A learned potential (PET-OMat) chose its cut and starting positions, from which r²SCAN relaxed it, with its middle held. A reconstruction may have been missed, and no other thickness was tried."], "values": {"mean_surface_energy_J_per_m2": 1.14, "work_function_eV": [2.7, 2.57], "mean_tensile_surface_stress_averaged_over_directions_N_per_m": 0.7, "outer_atoms_move_out_from_slab_middle_A": [{"La": -0.24, "Pd": -0.48}, {"La": -0.1, "Pd": -0.47}]}, "structure": {"cell": {"a": 4.15, "b": 4.435, "c": 11.3}, "sites": [["La", "1a", 0, 0, 0], ["La", "1b", 0, 0.5, 0.2733], ["La", "1c", 0.5, 0, 0.5038], ["La", "1d", 0.5, 0.5, 0.7733], ["Pd", "1a", 0, 0, 0.7231], ["Pd", "1b", 0, 0.5, 0.5512], ["Pd", "1c", 0.5, 0, 0.2114], ["Si", "1d", 0.5, 0.5, 0.0626]], "relaxed_in": "r²SCAN", "starting_structure": "a calculated one from the Alexandria database", "slab": {"atoms": 24, "thickness_A": 12.5, "surface_cell": {"a": 4.43, "b": 11.3, "gamma": 90.0}}}, "ground_state": {"method": "r²SCAN", "program": "dft", "energy_above_hull_meV_per_atom": 24, "magnetic_order": "none"}, "notes_on_the_results": {"notes": ["Another cut of this face gives 1.12 J/m², as the mean of its two sides."]}, "run_times": {"this_property": ["The learned potential PET-OMat, first guess at the structure, which DFT may not use (8 atoms): 7 s on 4 vCPUs (AMD EPYC).", "The learned potential PET-OMat, screening and relaxations of candidate slabs, 3 runs (at most 112 atoms): from 27 s (1 face) to 2.3 min (13 faces) on 16 vCPUs (Intel Xeon), summing to 3.2 min.", "r²SCAN relaxation in a fixed cell, 5 runs (cell with vacuum): from 11 s (8 atoms, 81 k-points, 4 steps) to 71 s (24 atoms, 36 k-points, 6 steps) on 16 vCPUs (AMD EPYC), summing to 3.5 min.", "r²SCAN single point, 2 runs (8 atoms, 182 k-points, cell with vacuum): 78 to 79 s each on 4 vCPUs (Intel Xeon).", "r²SCAN single point, 6 runs: from 14 s (8 atoms, 1,040 k-points) to 54 s (24 atoms, 65 k-points, cell with vacuum) on 16 vCPUs (AMD EPYC), summing to 3.3 min.", "Together these used 2.9 vCPU-hours.", "These runs were for 5 cuts of its faces together."]}}